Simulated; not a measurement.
{"material": "A free film of wurtzite (P6₃mc) GaN with (0001) faces, 2 layers of cations thick, in a 2×2 cell, at its crystal's own lattice, with 3 × (OH⁻ added on the polarisation's positive face and H⁺ added on its negative one) in the cell", "series": ["A free film of a compound in the phase wurtzite (P6₃mc) with (0001) faces, 2 layers of cations thick, in a 2×2 cell, at its crystal's own lattice, with 3 × (OH⁻ added on the polarisation's positive face and H⁺ added on its negative one) in the cell. What changes is the compound.", "A free film of wurtzite (P6₃mc) GaN with (0001) faces, 2 layers of cations thick, in a 2×2 cell, at its crystal's own lattice. What changes is what cancels the polarisation's bound charge.", "A free film of wurtzite (P6₃mc) GaN with (0001) faces, in a 2×2 cell, at its crystal's own lattice, with 3 × (OH⁻ added on the polarisation's positive face and H⁺ added on its negative one) in the cell. What changes is the thickness."], "method": "Plane-wave PAW DFT in VASP 6.6.1, with static nuclei and a 600 eV cutoff, on a neutral periodic film of Ga8N8H6O3 with 14 Å of vacuum and a dipole correction. It was cut from the crystal's r²SCAN+rVV10 structure (indexed on a cell of 3.185, 3.185 and 5.188 Å at 90.0°, 90.0° and 120.0°), with a face of 6.369 × 6.369 Å at 60.0°. Energies are on a 3×3 k-mesh. Levels are on a 3×3 one with Γ, which can miss a band's edge, and so are HSE06's energies, as differences from r²SCAN+rVV10's. One-shot HSE06 is HSE06's energy and levels on r²SCAN+rVV10's orbitals, without self-consistency. There is no vibrational energy, substrate or electrode. The learned potential PET-MAD, with an electrostatic term of ours, relaxed 972 arrangements of a face on 1 cut of the crystal, with the inside held, and then 30 whole films. It also relaxed 4 starts made from the forms that like films take at another thickness or strain, in a smaller cell or in a like compound. With steps from PET-MAD, r²SCAN+rVV10 relaxed 4 structures, and this is the lowest that keeps the phase. The others ended +0.10, +0.27 and -0.28 eV from it. No larger cell was searched, and no other phase unless this film or a like one fell into it. Its cations were cut only as they can be in the face's smallest cell. Every atom was free, with no symmetry. The other functionals' values are single points on that structure and on its crystal's. By our own marks, a film keeps its phase if at most a twentieth of its middle layers' bonds break, as few are new, and as vectors they lie within 0.28 Å of the crystal's on average. A bond that moves by over 1.2 Å counts as broken.", "known_errors": ["We have no measured energy for this sort of ending.", "The crystals' ionisation energies in HSE06, one-shot or self-consistent, against 9 from photoemission on oxides and GaN: 7% off on average (our mark is 10%), and 3 are too large in size; the changes between them are 71% off (mark 50%), and 24 of 27 go the right way. This missed our marks.", "A search with twice the effort, from another seed, found a lower form, by over 0.02 J/m², in 3 of 34 films with an ending or moved ions that keep their phase. The largest gain was 0.09 J/m², or 8% of their mean surface energy.", "The records give the forms so found, but a film with no such start may have missed as much.", "With hydrogen on the faces, the levels depend on which of several nearly tied arrangements is lowest. In 33 of our first 94 watered films with several forms, those within 0.1 eV of each other differed by over 0.5 eV in the vacuum's step, and by up to 1.9 eV, or 30% of an ionisation energy.", "In PBEsol, Quantum ESPRESSO's energies for each area differ from VASP's by 1.1% on average, in 82 of our bare films.", "On average over the 22 of our bare GaN films that had both, one-shot HSE06 differs from self-consistent HSE06 by 0.2% in the energy for each area, +0.15 eV (+2.4%) in the ionisation energy and -0.00 eV (-0.1%) in the gap."], "doubts": ["Some of these results are doubtful; see the notes after them."], "thickness_at_the_crystal's_density_nm": 0.52, "r²SCAN+rVV10_phase": "Of the 16 bonds that its middle has as cut, it has broken 0, and it has made 0 new. As vectors they lie 0.16 Å from the crystal's. The coordination there is 3.9. So it keeps its phase. It is only metastable, as another film that was found lies 0.28 eV a cell (36 meV per cation) lower in r²SCAN+rVV10, at the same lattice. Of the 16 bonds that that one's middle has as cut, it has broken 1, and it has made 0 new. As vectors they lie 0.39 Å from the crystal's. The coordination there is 4.2. So it has left its phase, as it was cut.", "energies": {"about": "The film's energy over that of its crystal and the gases, for the area of its two faces, so it's their mean. The cell takes up 3 H2O, as free molecules at 0 K.", "surface_energy_J_per_m2": {"r²SCAN+rVV10": 0.293, "r²SCAN": 0.174, "PBEsol": 0.174, "LDA": 0.099, "one-shot HSE06": 0.209, "HSE06": 0.204, "spread_as_percent_of_the_main_value": 66}, "the_compound's_usual_phase": "wurtzite (P6₃mc)", "the_film's_energy_over_that_phase's_crystal_and_the_gases_meV_per_cation": {"r²SCAN+rVV10": 160.4, "r²SCAN": 95.6, "PBEsol": 95.2, "LDA": 54.1, "one-shot HSE06": 114.7, "HSE06": 112.0}, "energy_of_the_change_from_the_bare_film_eV": {"for": "each pair of charges", "r²SCAN+rVV10": -1.877, "r²SCAN": -1.752, "PBEsol": -1.615, "LDA": -1.87, "one-shot HSE06": -1.477, "HSE06": -1.481, "methods_agree_on_the_sign": "yes"}}, "r²SCAN+rVV10_stress": {"about": "The film's stress beyond its crystal's, as the mean of its two faces. It's positive where a face would shrink, and x is along the cell's first axis.", "surface_stress_N_per_m": {"xx": 0.16, "yy": 0.84, "xy": -0.81}}, "r²SCAN+rVV10_polarisation": {"the_crystal's_bound_charge_by_formal_charges": "2.96 e on each face of the cell (135 μC/cm²), positive on the top", "opposite_charge_of_the_moved_ions_e": 3, "cations'_mean_shift_against_the_anions_along_x_y_and_the_normal_A": {"in_the_crystal": [0.0, 0.0, 0.64], "in_the_film's_middle": [-0.004, -0.007, 0.637]}, "about_that_shift": "The film's is only rough, and can be about 0.1 Å off. It's taken from the anions that are bonded to its middle cations, so it weighs them unevenly and takes in the next layers too."}, "levels_eV": {"the_top's_vacuum_over_the_bottom's": {"r²SCAN+rVV10": 2.33, "r²SCAN": 2.35, "PBEsol": 2.29, "LDA": 2.32, "HSE06": 2.43}, "about_the_edges": "Against the vacuum beside each face. The film's own edges are its last filled and first empty levels, wherever in the film they lie. The crystal's edges are those of the bulk, placed by the mean potential at the middle layers' cations, so they leave out surface states and confinement.", "the_film's_own_edges": {"r²SCAN+rVV10": {"top": {"ionisation_energy": 6.74, "electron_affinity": 4.31}, "bottom": {"ionisation_energy": 4.41, "electron_affinity": 1.98}, "gap": 2.43}, "one-shot HSE06": {"top": {"ionisation_energy": 7.35, "electron_affinity": 4.02}, "bottom": {"ionisation_energy": 5.02, "electron_affinity": 1.69}, "gap": 3.33}, "HSE06": {"top": {"ionisation_energy": 7.35, "electron_affinity": 4.05}, "bottom": {"ionisation_energy": 4.92, "electron_affinity": 1.63}, "gap": 3.29}}, "the_crystal's_edges": {"r²SCAN+rVV10": {"top": {"ionisation_energy": 6.81, "electron_affinity": 4.53}, "bottom": {"ionisation_energy": 4.48, "electron_affinity": 2.19}, "gap": 2.28}, "one-shot HSE06": {"top": {"ionisation_energy": 7.36, "electron_affinity": 4.2}, "bottom": {"ionisation_energy": 5.03, "electron_affinity": 1.87}, "gap": 3.16}, "HSE06": {"top": {"ionisation_energy": 7.38, "electron_affinity": 4.19}, "bottom": {"ionisation_energy": 4.96, "electron_affinity": 1.76}, "gap": 3.19}}}, "r²SCAN+rVV10_structure": {"about": "Coordinations are Hoppe's effective ones, with their weighted bond lengths. An anion's charge is Bader's, with its hydrogens'. A face's anions are those down to 1.2 Å under its outer layer of cations.", "space_group_within_0.05_A": "P1", "its_cut_leaves_two_like_faces": false, "the_crystal": {"coordination": 4.0, "bond_A": 1.949, "bader_charge_e": 1.62, "anions": ["8 N on 4 cations at 1.95 Å, -1.62 e"]}, "layers_of_cations_from_the_top": {"coordination": [3.9, 3.9], "bond_A": [1.942, 1.94], "bader_charge_e": [1.69, 1.63]}, "spacings_between_them_A": [2.591], "their_changes_from_the_crystal's_percent": [-0.1], "each_face's_anions_and_any_foreign_ones_inside": {"top": ["4 N on 4 cations at 1.96 Å, -1.60 e", "2 OH on 1 cation at 1.84 Å, -0.66 e", "1 OH on 2 cations at 2.00 Å, -0.63 e"], "bottom": ["1 N on 3 cations at 1.88 Å, -1.60 e", "3 NH on 3 cations at 1.96 Å, -1.09 e"]}, "cell_A": [[6.369, 0.0, 0.0], [3.185, 5.516, 0.0], [0.0, 0.0, 20.6]], "fractional_positions": {"H": "0.3950 0.2488 0.6600; 0.9629 0.6816 0.6565; 0.9892 0.9878 0.6382; 0.8188 0.8207 0.3468; 0.8109 0.3506 0.3447; 0.3593 0.3389 0.3400", "O": "0.8339 0.8364 0.6405; 0.3157 0.3935 0.6339; 0.0706 0.0644 0.6147", "Ga": "0.8350 0.8226 0.5511; 0.8642 0.3020 0.5476; 0.3393 0.3394 0.5463; 0.3079 0.8550 0.5456; 0.6561 0.6634 0.4279; 0.6735 0.1589 0.4243; 0.1772 0.6698 0.4206; 0.1845 0.1509 0.4147", "N": "0.6623 0.6524 0.5266; 0.6760 0.1563 0.5175; 0.1625 0.6700 0.5152; 0.1814 0.1766 0.5077; 0.8348 0.8228 0.3961; 0.8374 0.3294 0.3937; 0.3454 0.8229 0.3904; 0.3446 0.3318 0.3891"}}, "notes_on_the_results": {"doubts": ["Its polar shift is only rough, and can be off by up to 40% of the crystal's. It's taken from its middle cations' bonded anions alone, as the film is too thin or too rearranged for their whole cages.", "No barrier towards the lower film was calculated, so this one may only rest on a shoulder on the way there.", "The bare film leaves this phase, so the energy of the change from it includes that, and is only rough. "]}, "run_times": ["a crystal's r²SCAN+rVV10 relaxation in VASP, with steps from PET-MAD, 4 runs (2 to 4 atoms): 209 to 715 s each on 8 vCPUs (AMD EPYC).", "a search of the faces with the learned potential PET-MAD, 5 runs (4 to 25 atoms): 55 to 261 s each on 16 vCPUs (AMD EPYC, Intel Xeon).", "a film's r²SCAN+rVV10 relaxation in VASP, with steps from PET-MAD, 4 runs (25 atoms): 292 to 701 s each on 16 vCPUs (AMD EPYC, Intel Xeon).", "relaxations with the learned potential PET-MAD, 3 runs (25 atoms): 22 to 32 s each on 8 vCPUs (AMD EPYC, Intel Xeon).", "a film's single points in VASP, in r²SCAN+rVV10, r²SCAN, PBEsol and the LDA, with Bader's charges by critic2 (25 atoms): 451 s on 16 vCPUs (Intel Xeon).", "a film's one-shot HSE06 single point in VASP, after one in r²SCAN+rVV10 (25 atoms): 222 s on 16 vCPUs (AMD EPYC).", "a film's HSE06 single point in VASP, after one in r²SCAN+rVV10 (25 atoms): 1,490 s on 16 vCPUs (Intel Xeon).", "a crystal's single points in VASP, in r²SCAN+rVV10, r²SCAN, PBEsol and the LDA, with Bader's charges by critic2 (16 atoms): 402 s on 16 vCPUs (AMD EPYC).", "a crystal's one-shot HSE06 single point in VASP, after one in r²SCAN+rVV10 (16 atoms): 633 s on 16 vCPUs (AMD EPYC).", "a crystal's HSE06 single point in VASP, after one in r²SCAN+rVV10, 3 runs (4 to 16 atoms): 1,598 to 7,603 s each on 32 vCPUs (AMD EPYC).", "a crystal's single points in VASP, in r²SCAN+rVV10, r²SCAN, PBEsol and the LDA, with Bader's charges by critic2, 2 runs (4 atoms): 160 to 286 s each on 8 vCPUs (AMD EPYC).", "a crystal's one-shot HSE06 single point in VASP, after one in r²SCAN+rVV10, 2 runs (4 atoms): 238 to 320 s each on 8 vCPUs (AMD EPYC).", "a film's r²SCAN+rVV10 relaxation in VASP, with steps from PET-MAD, 2 runs (4 atoms): 231 to 783 s each on 8 vCPUs (Intel Xeon).", "a film's single points in VASP, in r²SCAN+rVV10, r²SCAN, PBEsol and the LDA, with Bader's charges by critic2 (4 atoms): 269 s on 8 vCPUs (Intel Xeon).", "a film's one-shot HSE06 single point in VASP, after one in r²SCAN+rVV10 (4 atoms): 246 s on 8 vCPUs (AMD EPYC).", "a film's HSE06 single point in VASP, after one in r²SCAN+rVV10 (4 atoms): 442 s on 8 vCPUs (Intel Xeon).", "a crystal's r²SCAN+rVV10 relaxation in VASP, with steps from PET-MAD (8 atoms): 533 s on 16 vCPUs (AMD EPYC).", "a molecule's r²SCAN+rVV10 relaxation in VASP, and its single points in the other functionals (3 atoms): 457 s on 16 vCPUs (AMD EPYC)."]}